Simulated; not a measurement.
{"material": "A free film of monoclinic (P2₁/c) Hf0.5Zr0.5O2 with (010) faces, 6 layers of cations thick, at its crystal's own lattice, with 2 × (HF taken up) on each face of the cell", "series": ["A free film of monoclinic (P2₁/c) Hf0.5Zr0.5O2 with (010) faces, 6 layers of cations thick, at its crystal's own lattice, with both faces ended alike. What changes is the ending.", "A free film of Hf0.5Zr0.5O2 with faces that come from the fluorite cube's {100}, 6 layers of cations thick, at its crystal's own lattice, with 2 × (HF taken up) on each face of the cell. What changes is the phase and its face.", "A free film of a compound in the phase monoclinic (P2₁/c) with (010) faces, 6 layers of cations thick, at its crystal's own lattice, with 2 × (HF taken up) on each face of the cell. What changes is the compound.", "A free film of monoclinic (P2₁/c) Hf0.5Zr0.5O2 with (010) faces, 6 layers of cations thick, at its crystal's own lattice, with n × (HF taken up) on each face of the cell. What changes is the number n."], "method": "Plane-wave PAW DFT in VASP 6.6.1, with static nuclei and a 600 eV cutoff, on a neutral periodic film of Zr6Hf6O24F4H4 with 14 Å of vacuum and a dipole correction. It was cut from the crystal's r²SCAN+rVV10 structure (indexed on a cell of 5.107, 5.209 and 5.268 Å at 90.0°, 99.2° and 90.0°), with a face of 5.107 × 5.268 Å at 80.8°. Hf and Zr fill alternate planes, which cross the film. Energies are on a 2×2 k-mesh that is shifted off Γ. Levels are on a 2×2 one with Γ, which can miss a band's edge, and so are HSE06's energies, as differences from r²SCAN+rVV10's. One-shot HSE06 is HSE06's energy and levels on r²SCAN+rVV10's orbitals, without self-consistency. There is no vibrational energy, substrate or electrode. The learned potential PET-MAD, with an electrostatic term of ours, relaxed 966 arrangements of a face on 1 cut of the crystal, with the inside held, and then 48 whole films. With its steps, r²SCAN+rVV10 relaxed 3 structures, and this is the lowest that keeps the phase. The others ended +0.00 and +0.03 eV from it. No larger cell was searched, and no other phase unless the film fell into it. Every atom was free, with no symmetry. The other functionals' values are single points on that structure and on its crystal's. By our own marks, a film keeps its phase if at most a twentieth of its middle layers' bonds break, as few are new, and as vectors they lie within 0.42 Å of the crystal's on average. A bond that moves by over 1.2 Å counts as broken.", "known_errors": ["We have no measured energy for this sort of ending.", "The crystals' ionisation energies in HSE06, one-shot or self-consistent, against 9 from photoemission on oxides and GaN: 7% off on average (our mark is 10%), and 3 are too large in size; the changes between them are 71% off (mark 50%), and 24 of 27 go the right way. This missed our marks.", "A search with twice the effort, from another seed, found a lower form, by over 0.02 J/m², in 3 of 34 films with an ending or moved ions that keep their phase. The largest gain was 0.09 J/m², or 8% of their mean surface energy.", "The records give the forms so found, but a film with no such start may have missed as much.", "With hydrogen on the faces, the levels depend on which of several nearly tied arrangements is lowest. In 33 of our first 94 watered films with several forms, those within 0.1 eV of each other differed by over 0.5 eV in the vacuum's step, and by up to 1.9 eV, or 30% of an ionisation energy.", "In PBEsol, Quantum ESPRESSO's energies for each area differ from VASP's by 1.1% on average, in 82 of our bare films.", "On average over the 306 of our bare Hf0.5Zr0.5O2 films that had both, one-shot HSE06 differs from self-consistent HSE06 by 0.2% in the energy for each area, +0.05 eV (+0.6%) in the ionisation energy and +0.13 eV (+2.4%) in the gap."], "thickness_at_the_crystal's_density_nm": 1.56, "r²SCAN+rVV10_phase": "Of the 42 bonds that its middle has as cut, it has broken 0, and it has made 0 new. As vectors they lie 0.01 Å from the crystal's. The coordination there is 6.7. So it keeps its phase.", "energies": {"about": "The film's energy over that of its crystal and the gases, for the area of its two faces, so it's their mean. The cell takes up 4 HF, as free molecules at 0 K.", "surface_energy_J_per_m2": {"r²SCAN+rVV10": -0.863, "r²SCAN": -0.949, "PBEsol": -0.861, "LDA": -1.108, "one-shot HSE06": -0.833, "HSE06": -0.838}, "the_compound's_usual_phase": "monoclinic (P2₁/c)", "the_film's_energy_over_that_phase's_crystal_and_the_gases_meV_per_cation": {"r²SCAN+rVV10": -238.6, "r²SCAN": -262.1, "PBEsol": -237.8, "LDA": -306.0, "one-shot HSE06": -230.3, "HSE06": -231.5}, "coverage": "7.53 × (HF taken up) per nm²", "energy_of_the_change_from_the_bare_film_eV": {"for": "each (HF taken up)", "r²SCAN+rVV10": -2.115, "r²SCAN": -2.0, "PBEsol": -1.871, "LDA": -2.284, "one-shot HSE06": -1.815, "HSE06": -1.818, "methods_agree_on_the_sign": "yes"}}, "r²SCAN+rVV10_stress": {"about": "The film's stress beyond its crystal's, as the mean of its two faces. It's positive where a face would shrink, and x is along the cell's first axis.", "surface_stress_N_per_m": {"xx": -0.98, "yy": -1.22, "xy": -0.48}}, "levels_eV": {"the_top's_vacuum_over_the_bottom's": {"r²SCAN+rVV10": -0.01, "r²SCAN": -0.01, "PBEsol": 0.0, "LDA": -0.02, "HSE06": -0.02}, "about_the_edges": "Against the vacuum beside each face. The film's own edges are its last filled and first empty levels, wherever in the film they lie. The crystal's edges are those of the bulk, placed by the mean potential at the middle layers' cations, so they leave out surface states and confinement.", "the_film's_own_edges": {"r²SCAN+rVV10": {"top": {"ionisation_energy": 7.66, "electron_affinity": 3.22}, "bottom": {"ionisation_energy": 7.66, "electron_affinity": 3.23}, "gap": 4.44}, "one-shot HSE06": {"top": {"ionisation_energy": 8.4, "electron_affinity": 2.77}, "bottom": {"ionisation_energy": 8.4, "electron_affinity": 2.78}, "gap": 5.63}, "HSE06": {"top": {"ionisation_energy": 8.44, "electron_affinity": 2.91}, "bottom": {"ionisation_energy": 8.46, "electron_affinity": 2.93}, "gap": 5.53}}, "the_crystal's_edges": {"r²SCAN+rVV10": {"top": {"ionisation_energy": 7.58, "electron_affinity": 3.31}, "bottom": {"ionisation_energy": 7.58, "electron_affinity": 3.32}, "gap": 4.27}, "one-shot HSE06": {"top": {"ionisation_energy": 8.31, "electron_affinity": 2.86}, "bottom": {"ionisation_energy": 8.31, "electron_affinity": 2.87}, "gap": 5.45}, "HSE06": {"top": {"ionisation_energy": 8.35, "electron_affinity": 3.0}, "bottom": {"ionisation_energy": 8.37, "electron_affinity": 3.02}, "gap": 5.35}}, "change_in_the_crystal's_ionisation_energy_from_the_bare_film_as_the_faces'_mean": {"r²SCAN+rVV10": -0.58, "one-shot HSE06": -0.58, "HSE06": -0.55, "methods_agree_on_the_sign": "yes"}}, "r²SCAN+rVV10_structure": {"about": "Coordinations are Hoppe's effective ones, with their weighted bond lengths. An anion's charge is Bader's, with its hydrogens'. A face's anions are those down to 1.2 Å under its outer layer of cations.", "space_group_within_0.05_A": "P1", "its_cut_leaves_two_like_faces": true, "the_crystal": {"coordination": 6.7, "bond_A": 2.134, "bader_charge_e": 2.66, "anions": ["4 O on 3 cations at 2.09 Å, -1.31 e", "4 O on 4 cations at 2.20 Å, -1.36 e"]}, "layers_of_cations_from_the_top": {"coordination": [6.8, 6.8, 6.7, 6.7, 6.8, 6.8], "bond_A": [2.11, 2.136, 2.134, 2.134, 2.136, 2.109], "bader_charge_e": [2.72, 2.66, 2.66, 2.66, 2.66, 2.72]}, "spacings_between_them_A": [2.604, 2.608, 2.604, 2.609, 2.607], "their_changes_from_the_crystal's_percent": [0.0, 0.1, 0.0, 0.2, 0.1], "each_face's_anions_and_any_foreign_ones_inside": {"top": ["1 F on 1 cation at 1.98 Å, -0.74 e", "1 F on 2 cations at 2.12 Å, -0.76 e", "1 O on 3 cations at 2.10 Å, -1.30 e", "2 OH on 2 cations at 2.11 Å, -0.64 e"], "bottom": ["1 F on 1 cation at 1.99 Å, -0.75 e", "1 F on 2 cations at 2.11 Å, -0.76 e", "1 O on 3 cations at 2.10 Å, -1.30 e", "2 OH on 2 cations at 2.11 Å, -0.64 e"]}, "cell_A": [[5.107, 0.0, 0.0], [0.842, 5.201, 0.0], [0.0, 0.0, 30.4]], "fractional_positions": {"F": "0.0935 0.6250 0.7693; 0.5500 0.9969 0.7555; 0.5519 0.5028 0.2465; 0.0955 0.1253 0.2307", "H": "0.7339 0.5797 0.7692; 0.1227 0.2763 0.7629; 0.1178 0.7795 0.2385; 0.7384 0.0762 0.2326", "O": "0.6069 0.5173 0.7499; 0.0659 0.1459 0.7443; 0.9368 0.8410 0.6873; 0.4380 0.5197 0.6733; 0.4478 0.0149 0.6710; 0.9231 0.3411 0.6559; 0.0690 0.6641 0.6013; 0.5533 0.9796 0.5883; 0.5519 0.4841 0.5853; 0.0761 0.1625 0.5702; 0.9287 0.8371 0.5160; 0.4469 0.5222 0.5025; 0.4478 0.0179 0.4996; 0.9235 0.3391 0.4847; 0.0713 0.6642 0.4305; 0.5529 0.9796 0.4167; 0.5527 0.4835 0.4137; 0.0741 0.1616 0.3994; 0.9281 0.8383 0.3451; 0.4476 0.5186 0.3310; 0.4388 0.0153 0.3284; 0.9343 0.3423 0.3135; 0.0615 0.6493 0.2572; 0.6122 0.0165 0.2524", "Hf": "0.2858 0.7914 0.7237; 0.7246 0.7103 0.6370; 0.2772 0.7920 0.5508; 0.7229 0.7096 0.4651; 0.2778 0.7919 0.3797; 0.7194 0.7121 0.2955", "Zr": "0.7193 0.2118 0.7065; 0.2765 0.2922 0.6219; 0.7234 0.2100 0.5365; 0.2765 0.2916 0.4509; 0.7254 0.2103 0.3646; 0.2843 0.2914 0.2773"}}, "run_times": ["a crystal's r²SCAN+rVV10 relaxation in VASP, with steps from PET-MAD (12 atoms): 255 s on 16 vCPUs (AMD EPYC).", "a search of the faces with the learned potential PET-MAD, 5 runs (36 to 44 atoms): 128 to 451 s each on 16 vCPUs (AMD EPYC, Intel Xeon).", "a film's r²SCAN+rVV10 relaxation in VASP, with steps from PET-MAD, 4 runs (36 to 44 atoms): 486 to 516 s each on 16 vCPUs (AMD EPYC, Intel Xeon).", "relaxations with the learned potential PET-MAD, 3 runs (36 to 44 atoms): 21 to 32 s each on 8 vCPUs (AMD EPYC, Intel Xeon).", "a film's single points in VASP, in r²SCAN+rVV10, r²SCAN, PBEsol and the LDA, with Bader's charges by critic2, 2 runs (36 to 44 atoms): 613 to 697 s each on 16 vCPUs (AMD EPYC, Intel Xeon).", "a film's one-shot HSE06 single point in VASP, after one in r²SCAN+rVV10, 2 runs (36 to 44 atoms): 365 to 547 s each on 16 vCPUs (AMD EPYC).", "a film's HSE06 single point in VASP, after one in r²SCAN+rVV10, 2 runs (36 to 44 atoms): 1,974 to 2,914 s each on 32 vCPUs (AMD EPYC, Intel Xeon).", "a crystal's single points in VASP, in r²SCAN+rVV10, r²SCAN, PBEsol and the LDA, with Bader's charges by critic2 (12 atoms): 145 s on 8 vCPUs (Intel Xeon).", "a crystal's one-shot HSE06 single point in VASP, after one in r²SCAN+rVV10, 2 runs (12 atoms): 94 to 210 s each on 8 vCPUs (AMD EPYC, Intel Xeon).", "a crystal's HSE06 single point in VASP, after one in r²SCAN+rVV10 (12 atoms): 1,157 s on 16 vCPUs (AMD EPYC).", "a crystal's single points in VASP, in r²SCAN+rVV10, r²SCAN, PBEsol and the LDA, with Bader's charges by critic2 (12 atoms): 322 s on 16 vCPUs (AMD EPYC).", "a crystal's HSE06 single point in VASP, after one in r²SCAN+rVV10 (12 atoms): 929 s on 32 vCPUs (AMD EPYC).", "a molecule's r²SCAN+rVV10 relaxation in VASP, and its single points in the other functionals (2 atoms): 496 s on 16 vCPUs (AMD EPYC)."]}